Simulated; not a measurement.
{"formula": "YAg6Al2", "space_group": "P4/mmm", "property": "electric field gradients and quadrupole couplings", "method": {"name": "r²SCAN", "program": "dft", "known_error": "In our tests on 74 crystals, 83 quadrupole couplings of various elements lay typically 10% from the measured ones, and within 25% four times in five, though small ones can be far off."}, "notes": ["The gradients are for atoms at rest. Vzz is the tensor's principal value of largest size. A coupling is the size of eQVzz/h, for the isotope's tabulated quadrupole moment Q (Stone, IAEA, INDC(NDS)-0833, 2021). A site's number counts its element's sites in the structure's order."], "caution": "Some of these results are doubtful; see the notes after them.", "values": {"sites": {"Y": {"Vzz_1e21_V_per_m2": 4.04, "asymmetry": 0.0}, "Ag1": {"Vzz_1e21_V_per_m2": 1.77, "asymmetry": 0.0}, "Ag2": {"Vzz_1e21_V_per_m2": 0.78, "asymmetry": 0.0}, "Ag3": {"Vzz_1e21_V_per_m2": 1.92, "asymmetry": 0.51}, "Al": {"Vzz_1e21_V_per_m2": -0.31, "asymmetry": 0.0, "Vzz_axis": "along c (towards a neighbouring Al)", "isotope": "27Al", "quadrupole_coupling_size_MHz": 1.11, "highest_NQR_line_MHz": 0.332}}}, "structure": {"cell": {"a": 4.247, "c": 9.363}, "sites": [["Y", "1a", 0, 0, 0], ["Ag", "1b", 0, 0, 0.5], ["Ag", "1d", 0.5, 0.5, 0.5], ["Ag", "4i", 0, 0.5, 0.2907], ["Al", "2h", 0.5, 0.5, 0.1333]], "relaxed_in": "r²SCAN", "starting_structure": "a calculated one from the Alexandria database"}, "ground_state": {"method": "r²SCAN", "program": "dft", "energy_above_hull_meV_per_atom": 58, "magnetic_order": "none"}, "notes_on_the_results": {"notes": ["At Al, a coarser mesh of k-points changes the gradient by 7%.", "By Löwdin's projections, Al's p orbital along the axis of Vzz holds 0.89 electrons, and the two across it 0.93 each on average. These counts move charge from anions to cations, so they compare only between sites with like neighbours, and to about 0.03 electron. In our tests an imbalance of under 0.2 electron followed the gradient poorly.", "At Y, Ag1, Ag2 and Ag3, a coarser mesh of k-points may change the gradient by up to a quarter, or by 0.04 × 10²¹ V/m² where it is small."]}, "run_times": {"this_property": ["r²SCAN single point with electric field gradients (9 atoms, 2,352 k-points): 15 s on 16 vCPUs (AMD EPYC).", "r²SCAN single point with electric field gradients (9 atoms, 1,152 k-points): 27 s on 4 vCPUs (AMD EPYC).", "r²SCAN single point (9 atoms, 576 k-points): 24 s on 4 vCPUs (AMD EPYC).", "Together these used 7.4 vCPU-minutes."]}}